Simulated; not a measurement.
{"formula": "Ba2SnTe5", "space_group": "Pnma", "property": "surface energy and work function", "of": {"face": "(0 1 1)", "termination": "0.5 Te (out of 2 Te), with Ba at 1.68 Å, 1.5 Te (out of 2 Te) at 1.82 Å and Te at 2.73 Å beneath it as cut"}, "method": {"name": "r²SCAN+rVV10 on a slab", "program": "dft", "known_error": "In our r²SCAN tests, work functions were 0.2 eV too low on average and up to 0.7 (37 faces of 16 crystals), and five elements' mean surface energies within 21% of measurement; compounds' are untested."}, "notes": ["The surface stress is rough: in our test on one face of a metal, it went from 0.8 to 1.9 N/m with the mesh and the thickness.", "The cut isn't flat, but goes round some atoms.", "The cut breaks 11.4 Ba–Te (3.59 to 3.62 Å) bonds per nm², for the two new faces together.", "The slab is bare and stoichiometric. A learned potential (PET-OMat) chose its cut and starting positions, from which r²SCAN+rVV10 relaxed it, with its middle held. A reconstruction may have been missed, and no other thickness was tried.", "The values leave out spin–orbit coupling."], "caution": "The crystal's structure or ground state is in some doubt; see the notes after the results.", "values": {"surface_energy_J_per_m2": 0.45, "work_function_eV": 3.86, "tensile_surface_stress_averaged_over_directions_N_per_m": 0.5, "outer_atoms_move_out_from_slab_middle_A": {"Te": -0.47}}, "structure": {"cell": {"a": 6.897, "b": 24.376, "c": 6.963}, "sites": [["Ba", "8d", 0.0061, 0.0996, 0.011], ["Sn", "4c", 0.3963, 0.25, 0.0873], ["Te", "4c", 0.4902, 0.25, 0.4821], ["Te", "8d", 0.0086, 0.1459, 0.5174], ["Te", "8d", 0.1442, 0.0031, 0.643]], "relaxed_in": "r²SCAN+rVV10", "starting_structure": "a calculated one from the Materials Project", "slab": {"atoms": 64, "thickness_A": 13.4, "surface_cell": {"a": 6.9, "b": 25.35, "gamma": 90.0}}}, "ground_state": {"method": "r²SCAN+rVV10", "program": "dft", "energy_above_hull_meV_per_atom": 5, "magnetic_order": "none"}, "notes_on_the_results": {"notes": ["Another cut of this face gives 0.43 J/m².", "The remaining notes are on the crystal's structure and ground state.", "The crystal lies 5 meV per atom above another structure of this formula, in space group P2_1/c.", "The ground state's bands, in r²SCAN+rVV10, touch or overlap only slightly, and that functional can close a real gap."]}, "run_times": {"this_property": ["The learned potential PET-OMat, first guess at the structure, which DFT may not use (32 atoms): 10 s on 4 vCPUs (AMD EPYC).", "The learned potential PET-OMat, screening and relaxations of candidate slabs, 3 runs (at most 112 atoms): from 2.1 min (1 face) to 9.4 min (13 faces) on 16 vCPUs (AMD EPYC), summing to 14 min.", "r²SCAN+rVV10 relaxation in a fixed cell, 5 runs (cell with vacuum): from 2.3 min (32 atoms, 36 k-points, 7 steps) to 8.3 min (64 atoms, 12 k-points, 12 steps) on 16 vCPUs (AMD EPYC), summing to 21 min.", "r²SCAN+rVV10 single point, 8 runs: from 53 s (32 atoms, 192 k-points) to 4.2 min (64 atoms, 24 k-points, cell with vacuum) on 16 vCPUs (AMD EPYC), summing to 15 min.", "r²SCAN+rVV10 single point with band energies, 2 runs (cell with vacuum): 2.1 min (32 atoms, 64 k-points, bands at 16 k-points) and 4.4 min (64 atoms, 24 k-points, bands at 10 k-points) on 16 vCPUs (AMD EPYC).", "Together these used 15 vCPU-hours.", "These runs were for 5 cuts of its faces together."]}}